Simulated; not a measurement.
{"material": "amorphous SiO₂/largely crystalline HfO₂ with an oxide layer of 75% Ga and 25% Ge", "family": "dipole layers between amorphous silica and largely crystalline hafnia", "design": {"dopant": "Ge", "codopant": "Ga", "share": 75}, "added_cations_1e14_per_cm2": {"Ga": 5.44, "Ge": 1.81}, "method": "Learned potentials made this structure. NEP89 quenched the two films, and PET-MAD relaxed them, and then, with every mass set to 25 u, melted the middle of the stack at 5000 K, held it at 3200 K for 4.5 ps, cooled it to 1400 K in 9 ps and then to 100 K, and relaxed it. r²SCAN at 500 eV (PAW, Γ point, dipole correction) then relaxed it for up to 12 steps, towards 0.12 eV/Å. Atoms tagged 0 stayed where the potentials put them, and those tagged 2 moved as one body. The undoped stacks' and crystalline oxides' values were calculated beforehand in the DFT code, with the same PAW files. A threshold shift is the vacuum step of a blank, which is the same stack with a layer of HfO₂, less this stack's.", "check_against_measurements": "This method missed its check: for six elements, differences between mean shifts were 0.32 V off, where 0.25 was allowed and predicting no change gives 0.44. That supports a large change's direction, and not its size. The other quantities are unchecked. No measured shift was compared for Ga. No measured shift was compared for Ge.", "limits": "There is no silicon channel, gate metal or fixed charge, and the layer was put at the interface by hand. The potentials have no explicit long-range electrostatics. PET-MAD's energies favour large dipoles more than r²SCAN's do, so it probably exaggerates differences between layers. The slab's free faces can set its gap. The melt's height is fixed by an assumed volume for each oxide, which the added thickness mostly repeats.", "note": "This is one small glass. Its step scatters from glass to glass by 0.6 to 1.2 V, depending on the layer, so only the mean of many is a prediction. A state's shares are as the DFT code divides it among the atoms, and another division would give other shares.", "zero_of_the_shifts": "The blank only adds HfO₂ to HfO₂, which should shift nothing, yet its vacuum step lies 0.26 ± 0.05 V from that of the stack with no layer, for an unknown cause. So the zero of these shifts is unsure by about that much, and those from the blank were mostly more negative than the measured ones.", "threshold_shift_of_all_cells_V": {"mean": 0.175, "standard_error": 0.072, "cells": 128, "mean_from_the_stack_with_no_layer": 0.44}, "r2SCAN": {"vacuum_step_hafnia_less_silica_eV": -0.704, "slab_gap_eV": 3.75, "highest_filled_state_shares": {"O": 0.94, "Si": 0.0, "Hf": 0.05, "Ga": 0.01, "Ge": 0.0}, "lowest_empty_state_shares": {"O": 0.52, "Si": 0.01, "Hf": 0.2, "Ga": 0.03, "Ge": 0.25}, "threshold_shift_V": -0.714, "largest_force_left_eV_per_angstrom": 0.097, "dopants": {"Ga": {"effective_coordination_number": 4.08, "oxygen_bond_angstrom": 1.87, "share_of_its_oxygens_on_Si": 0.27, "share_of_its_oxygens_on_Hf": 0.77}, "Ge": {"effective_coordination_number": 4.74, "oxygen_bond_angstrom": 1.84, "share_of_its_oxygens_on_Si": 0.0, "share_of_its_oxygens_on_Hf": 1.0}}, "Si_O_Si_bridges": 43, "oxygens_on_one_Si": 10, "O_O_bonds": 0}, "structure_from_the_learned_potentials": {"cell_angstrom": [10.5, 10.5, 29.0], "elements": "O O O O O O Si O O O O O Si Si O O Si O O Si O O Si Si O O O Si O Si Si O O O O O Si O O O Si O O Si Si Si O Si Si Si Si Si O O Si Si O O O O O Si O O Si O O O O O O O Hf O Hf Hf O Hf Hf Hf O Hf O O O O O O O Hf Hf O Hf Hf O O O O Hf O O O Hf O O O O Hf O O O O O Hf O O O Hf Hf Hf O Hf O O O Hf Hf O O O O O O O O O O Hf Hf O O O Hf O Ga O Ge Ga Ga O O O O Ga O O O O Ga Ge O Ga O O O", "tags": "110111010000111101000011111101010110011010100010111110011111100110000001211121212222122121212111212211212112111221112111122221221122122221211122111111111111111111111", "positions_angstrom": [[8.361, 2.861, 11.909], [1.206, 8.437, 12.017], [5.738, 10.232, 6.427], [4.086, 6.496, 13.31], [4.022, 3.707, 12.766], [3.938, 0.447, 11.102], [6.43, 6.566, 7.655], [9.992, 5.914, 12.888], [1.25, 0.537, 7.54], [0.655, 1.933, 5.42], [3.642, 8.702, 6.865], [6.142, 5.999, 9.177], [5.42, 2.875, 12.801], [4.937, 6.537, 10.135], [10.043, 1.413, 9.234], [4.625, 9.202, 12.963], [0.728, 7.141, 8.056], [2.236, 1.797, 9.602], [9.621, 7.134, 5.509], [8.644, 1.46, 8.394], [10.139, 5.967, 7.814], [3.02, 0.403, 5.747], [3.514, 5.168, 12.386], [9.024, 10.249, 11.708], [5.36, 4.82, 16.334], [7.688, 0.474, 11.118], [1.976, 5.224, 12.827], [2.349, 1.066, 15.052], [0.461, 9.756, 5.314], [5.23, 7.72, 12.899], [0.999, 1.764, 8.577], [3.964, 5.448, 10.863], [2.16, 6.698, 7.404], [0.831, 7.451, 9.636], [9.677, 0.797, 12.77], [4.944, 6.432, 6.941], [1.363, 0.512, 5.924], [7.675, 2.398, 9.315], [8.707, 8.859, 12.583], [7.773, 0.113, 8.168], [3.145, 0.427, 9.689], [8.379, 9.39, 5.998], [8.583, 5.436, 16.096], [7.14, 9.61, 7.055], [4.124, 10.233, 6.804], [3.674, 7.267, 7.576], [3.273, 2.354, 15.282], [10.28, 2.947, 6.404], [0.494, 4.715, 13.301], [7.899, 8.537, 14.04], [0.915, 8.829, 10.494], [7.394, 2.096, 10.873], [0.818, 1.576, 15.049], [0.056, 8.493, 7.461], [9.87, 8.713, 6.008], [4.09, 0.217, 12.715], [9.992, 9.655, 10.553], [5.236, 10.291, 16.988], [5.934, 2.662, 11.26], [0.215, 3.249, 12.709], [5.497, 9.545, 19.669], [9.252, 5.818, 6.457], [8.962, 2.128, 6.942], [5.564, 7.4, 11.346], [9.383, 2.383, 13.063], [9.746, 4.379, 5.813], [3.961, 7.389, 9.171], [6.796, 8.162, 7.718], [7.65, 5.815, 6.863], [4.055, 0.388, 8.298], [0.745, 3.134, 7.72], [2.102, 9.692, 9.806], [5.267, 6.653, 22.156], [5.342, 4.124, 19.294], [7.054, 0.468, 16.324], [10.375, 6.38, 15.782], [5.266, 2.769, 23.629], [8.7, 5.505, 18.308], [3.517, 4.065, 23.259], [1.774, 0.199, 18.527], [1.767, 2.77, 23.631], [7.018, 9.316, 23.256], [0.017, 0.286, 21.87], [7.017, 2.815, 21.674], [7.552, 3.847, 17.701], [5.27, 8.021, 23.627], [5.267, 10.461, 23.681], [2.426, 10.442, 16.27], [3.515, 2.814, 21.674], [1.898, 5.489, 18.188], [3.517, 9.315, 23.256], [0.024, 9.736, 18.028], [7.015, 4.065, 23.259], [0.097, 3.006, 19.545], [5.198, 7.069, 20.073], [10.439, 6.815, 17.824], [3.517, 0.287, 21.867], [3.171, 3.853, 17.721], [8.765, 6.651, 22.157], [0.02, 8.066, 21.67], [3.718, 6.444, 18.243], [8.931, 1.622, 19.808], [0.017, 9.313, 23.258], [8.842, 1.314, 16.836], [3.518, 5.538, 21.87], [6.924, 6.599, 18.183], [6.368, 3.771, 13.738], [1.767, 6.651, 22.154], [7.407, 9.904, 14.685], [8.806, 2.748, 14.577], [8.831, 4.164, 19.828], [8.768, 8.02, 23.628], [8.767, 10.462, 23.686], [7.098, 2.941, 19.498], [6.741, 1.315, 18.33], [1.474, 9.551, 20.083], [0.018, 2.813, 21.677], [10.246, 2.674, 16.222], [10.498, 8.324, 19.556], [3.512, 2.978, 19.572], [1.782, 1.684, 20.056], [5.268, 1.402, 22.156], [3.518, 8.064, 21.672], [1.767, 5.211, 23.682], [5.267, 5.211, 23.683], [7.12, 4.0, 15.584], [1.767, 1.401, 22.158], [8.768, 2.77, 23.631], [6.061, 2.284, 16.005], [5.24, 1.756, 20.132], [8.763, 5.211, 23.685], [7.016, 5.537, 21.869], [1.882, 6.944, 19.867], [7.021, 8.066, 21.671], [1.767, 8.02, 23.625], [7.02, 0.289, 21.868], [1.768, 10.461, 23.684], [7.104, 8.29, 19.459], [0.016, 4.065, 23.26], [6.614, 7.577, 13.724], [1.123, 7.538, 14.549], [8.817, 6.872, 19.935], [8.769, 1.403, 22.16], [0.015, 5.538, 21.871], [5.361, 5.59, 18.112], [2.746, 0.378, 13.613], [5.221, 0.474, 18.743], [10.47, 7.681, 13.086], [4.363, 3.19, 16.4], [0.635, 1.86, 17.891], [1.957, 5.98, 16.24], [7.634, 9.478, 17.718], [0.344, 4.528, 14.93], [3.808, 9.244, 16.611], [3.203, 9.002, 18.376], [5.141, 1.331, 13.27], [9.152, 7.784, 14.74], [3.666, 1.3, 18.339], [2.82, 6.955, 14.926], [3.575, 7.738, 19.628], [1.779, 4.214, 19.795], [8.937, 0.177, 18.501], [0.006, 4.27, 17.733], [4.176, 7.945, 15.48], [8.787, 9.392, 19.948]]}, "structure_after_r2SCAN": {"cell_angstrom": [10.5, 10.5, 29.0], "elements": "O O O O O O Si O O O O O Si Si O O Si O O Si O O Si Si O O O Si O Si Si O O O O O Si O O O Si O O Si Si Si O Si Si Si Si Si O O Si Si O O O O O Si O O Si O O O O O O O Hf O Hf Hf O Hf Hf Hf O Hf O O O O O O O Hf Hf O Hf Hf O O O O Hf O O O Hf O O O O Hf O O O O O Hf O O O Hf Hf Hf O Hf O O O Hf Hf O O O O O O O O O O Hf Hf O O O Hf O Ga O Ge Ga Ga O O O O Ga O O O O Ga Ge O Ga O O O", "tags": "110111010000111101000011111101010110011010100010111110011111100110000001211121212222122121212111212211212112111221112111122221221122122221211122111111111111111111111", "positions_angstrom": [[8.599, 2.816, 11.912], [1.324, 8.392, 12.003], [5.738, 10.232, 6.427], [4.302, 6.435, 13.294], [4.264, 3.678, 12.824], [4.051, 0.449, 11.08], [6.43, 6.566, 7.655], [10.235, 5.783, 12.926], [1.25, 0.537, 7.54], [0.655, 1.933, 5.42], [3.642, 8.702, 6.865], [6.142, 5.999, 9.177], [5.646, 2.83, 12.859], [4.959, 6.544, 10.128], [10.049, 1.401, 9.223], [4.876, 9.178, 12.925], [0.728, 7.141, 8.056], [2.232, 1.763, 9.613], [9.621, 7.134, 5.509], [8.644, 1.46, 8.394], [10.139, 5.967, 7.814], [3.02, 0.403, 5.747], [3.724, 5.106, 12.394], [9.152, 10.195, 11.695], [5.755, 4.681, 16.385], [7.832, 0.467, 11.125], [2.194, 5.135, 12.819], [2.689, 0.963, 15.064], [0.461, 9.756, 5.314], [5.424, 7.675, 12.888], [0.999, 1.764, 8.577], [4.066, 5.398, 10.852], [2.16, 6.698, 7.404], [0.866, 7.428, 9.63], [9.851, 0.704, 12.768], [4.944, 6.432, 6.941], [1.363, 0.512, 5.924], [7.732, 2.416, 9.333], [8.824, 8.79, 12.5], [7.773, 0.113, 8.168], [3.188, 0.422, 9.705], [8.379, 9.39, 5.998], [8.934, 5.347, 16.098], [7.14, 9.61, 7.055], [4.124, 10.233, 6.804], [3.674, 7.267, 7.576], [3.653, 2.219, 15.293], [10.28, 2.947, 6.404], [0.744, 4.589, 13.31], [8.125, 8.418, 13.969], [1.008, 8.797, 10.491], [7.567, 2.094, 10.906], [1.165, 1.482, 15.073], [0.056, 8.493, 7.461], [9.87, 8.713, 6.008], [4.312, 0.176, 12.675], [10.118, 9.653, 10.52], [5.651, 10.132, 16.986], [6.135, 2.695, 11.31], [0.468, 3.126, 12.708], [5.911, 9.373, 19.645], [9.252, 5.818, 6.457], [8.962, 2.128, 6.942], [5.65, 7.387, 11.309], [9.616, 2.293, 13.057], [9.746, 4.379, 5.813], [3.961, 7.389, 9.171], [6.796, 8.162, 7.718], [7.65, 5.815, 6.863], [4.055, 0.388, 8.298], [0.745, 3.134, 7.72], [2.201, 9.648, 9.813], [5.711, 6.497, 22.138], [5.78, 3.969, 19.287], [7.45, 0.329, 16.322], [10.709, 6.272, 15.775], [5.711, 2.613, 23.612], [9.129, 5.362, 18.324], [3.961, 3.909, 23.242], [2.187, 0.068, 18.51], [2.211, 2.614, 23.614], [7.462, 9.16, 23.239], [0.461, 0.13, 21.853], [7.461, 2.659, 21.657], [8.017, 3.666, 17.684], [5.714, 7.865, 23.609], [5.711, 10.306, 23.664], [2.803, 10.328, 16.266], [3.959, 2.658, 21.657], [2.313, 5.348, 18.171], [3.961, 9.16, 23.239], [0.442, 9.6, 18.019], [7.459, 3.909, 23.241], [0.524, 2.874, 19.547], [5.611, 6.892, 20.041], [10.832, 6.687, 17.806], [3.961, 0.131, 21.85], [3.575, 3.712, 17.72], [9.209, 6.496, 22.139], [0.465, 7.91, 21.653], [4.123, 6.32, 18.199], [9.372, 1.471, 19.793], [0.462, 9.157, 23.24], [9.258, 1.13, 16.82], [3.962, 5.382, 21.852], [7.349, 6.436, 18.198], [6.623, 3.664, 13.811], [2.211, 6.495, 22.137], [7.667, 9.765, 14.675], [9.1, 2.644, 14.593], [9.247, 4.016, 19.838], [9.212, 7.864, 23.61], [9.211, 10.306, 23.668], [7.532, 2.779, 19.487], [7.195, 1.131, 18.345], [1.905, 9.409, 20.061], [0.462, 2.657, 21.659], [10.596, 2.552, 16.253], [10.922, 8.19, 19.546], [3.937, 2.831, 19.564], [2.222, 1.541, 20.036], [5.712, 1.246, 22.139], [3.962, 7.909, 21.655], [2.211, 5.055, 23.664], [5.711, 5.055, 23.666], [7.488, 3.892, 15.614], [2.211, 1.246, 22.141], [9.212, 2.615, 23.614], [6.44, 2.136, 16.041], [5.671, 1.599, 20.115], [9.208, 5.055, 23.668], [7.46, 5.382, 21.852], [2.314, 6.804, 19.845], [7.465, 7.91, 21.654], [2.211, 7.864, 23.608], [7.464, 0.134, 21.851], [2.212, 10.305, 23.667], [7.532, 8.144, 19.445], [0.46, 3.909, 23.243], [6.828, 7.471, 13.663], [1.419, 7.438, 14.535], [9.258, 6.727, 19.925], [9.213, 1.247, 22.142], [0.459, 5.382, 21.854], [5.764, 5.464, 18.146], [2.993, 0.299, 13.602], [5.647, 0.32, 18.735], [10.703, 7.557, 13.113], [4.759, 3.038, 16.414], [1.043, 1.742, 17.886], [2.306, 5.845, 16.214], [8.05, 9.302, 17.704], [0.658, 4.403, 14.939], [4.203, 9.134, 16.591], [3.609, 8.864, 18.352], [5.385, 1.262, 13.239], [9.414, 7.678, 14.638], [4.103, 1.167, 18.319], [3.116, 6.872, 14.934], [3.997, 7.604, 19.606], [2.202, 4.081, 19.785], [9.338, 0.024, 18.485], [0.407, 4.144, 17.74], [4.492, 7.881, 15.39], [9.208, 9.248, 19.947]]}, "run_times": ["melt and quench of 2 cells with the learned potential PET-MAD, 64 runs (165 atoms): 2,608 to 5,691 s each on 4 vCPUs (AMD EPYC, Intel Xeon).", "r²SCAN relaxation, 128 runs (165 atoms): 103 to 816 s each on 16 vCPUs (AMD EPYC, Intel Xeon).", "HSE06 single point, 4 runs (165 atoms): 396 to 759 s each on 16 vCPUs (AMD EPYC)."]}